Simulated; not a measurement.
{"formula": "(NH4)2PO2NH2S", "space_group": "P-1", "property": "effective masses", "method": {"name": "r²SCAN+rVV10 without spin–orbit coupling or phonons, as the bare bands' conductivity masses, averaged over each edge's carriers at 300 K", "program": "The DFT code and BoltzTraP2 26.3.1"}, "notes": ["A carrier's mass is the harmonic mean over directions.", "The distance to the next band is the least at one k-point, among the states within 0.1 eV of the edge.", "Coordinates of k are in the reciprocal axes of the conventional cell.", "The remaining notes are on the crystal's structure and ground state.", "In a crystal of molecules, the gap in r²SCAN+rVV10 was typically 35 to 45% narrower than by G₀W₀ in our tests."], "caution": "Some of these results are doubtful; see the notes after them.", "values": {"electron_mass_mₑ": 0.47, "electron_masses_by_direction_mₑ": {"at 23° from [101]": 0.45, "at 16° from [110]": 0.47, "at 12° from [1−1−1]": 0.49}, "electron_density_of_states_mass_mₑ": 0.46, "effective_density_of_conduction_states_at_300_K_per_cm3": 7.9e+18, "conduction_bottom_at": "Γ", "distance_to_the_next_conduction_band_eV": 1.25, "hole_mass_mₑ": 5.9, "hole_masses_by_direction_mₑ": {"at 6° from a": 3.3, "at 21° from [111]": 6.4, "at 16° from [01−1]": 22}, "hole_density_of_states_mass_mₑ": 5.4, "effective_density_of_valence_states_at_300_K_per_cm3": 3.1e+20, "valence_top_at": "zone-boundary point k = (0, 0.5, 0)", "distance_to_the_next_valence_band_eV": 0.08}, "structure": {"cell": {"a": 6.534, "b": 6.896, "c": 7.423, "alpha": 94.17, "beta": 107.76, "gamma": 89.16}, "sites": [["P", "2i", 0.1625, 0.2984, 0.237], ["O", "2i", 0.156, 0.2182, 0.4223], ["O", "2i", 0.2374, 0.5097, 0.259], ["N", "2i", 0.0963, 0.702, 0.8999], ["N", "2i", 0.2317, 0.8293, 0.5054], ["N", "2i", 0.3607, 0.4042, 0.7741], ["H", "2i", 0.0945, 0.8083, 0.5456], ["H", "2i", 0.1599, 0.8395, 0.9355], ["H", "2i", 0.1174, 0.6395, 0.0254], ["H", "2i", 0.2183, 0.9625, 0.4469], ["H", "2i", 0.2413, 0.7141, 0.41], ["H", "2i", 0.2809, 0.3376, 0.6408], ["H", "2i", 0.2729, 0.5222, 0.8056], ["H", "2i", 0.3667, 0.8347, 0.6246], ["H", "2i", 0.3728, 0.3062, 0.8766], ["H", "2i", 0.4876, 0.5522, 0.2266], ["S", "2i", 0.3471, 0.1256, 0.1168]], "relaxed_in": "r²SCAN+rVV10", "starting_structure": "a measured one from the Crystallography Open Database"}, "ground_state": {"method": "r²SCAN+rVV10", "program": "dft", "energy_above_hull_meV_per_atom": 0, "magnetic_order": "none"}, "notes_on_the_results": {"on_the_method": {"known_error": "We have no test on crystals of molecules or on bands as narrow as its holes', whose masses depend strongly on the functional, and whose real carriers often hop as small polarons."}}, "run_times": {"this_property": ["r²SCAN+rVV10 single point with band energies, 5 runs (34 atoms, 36 k-points): from 10 s (bands at 91 k-points) to 18 s (bands at 320 k-points) on 16 vCPUs (AMD EPYC), summing to 67 s.", "BoltzTraP2, band interpolation and Boltzmann transport (34 atoms, 5 bands, 597 irreducible k-points): 7 s on 4 vCPUs (AMD EPYC).", "Together these used 18 vCPU-minutes."]}}